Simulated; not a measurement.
{"formula": "CaCrTeO6", "space_group": "P-31c", "property": "relaxed structure and formation energy", "method": {"name": "r²SCAN", "program": "dft", "known_error": "On oxides and halides in our tests, it missed measured formation enthalpies by 0.07 eV per atom and volumes by 1% on average. Its competing phases and elements may have used any of our builds. Put on one zero, their energies agreed within 0.13 meV per atom in nine of ten, but about one magnetic run in fifty ended in another state."}, "notes": ["A learned potential took the relaxation's first steps, and DFT finished it. No distortion of lower symmetry was looked for, except any that an order of spins or orbitals brings, so the crystal may be unstable against one.", "The values with spin–orbit coupling rest on a further run, with no atom moved and the spins started along c. All the others leave it out.", "The hull is built from a list of measured and predicted phases of these elements, in the same method. Most of those were relaxed by a learned potential and then loosely by DFT, which in a few left the potential's cell as it was.", "In our tests the cohesive energies of 22 transition metals missed by 0.4 eV per atom on average, and a compound carries its elements' errors in proportion.", "Our list of phases has no other structure of this formula, so none was compared.", "Its gap is called direct or indirect in the zone of the magnetic cell, which is twice as large as the crystal's primitive cell and folds its bands.", "r²SCAN can choose the wrong magnetic order, or give one to a crystal that really has none."], "caution": "Some of these results are doubtful; see the notes after them.", "structure": {"cell": {"a": 5.083, "c": 10.082}, "sites": [["Ca", "2b", 0, 0, 0], ["Cr", "2c", "1/3", "2/3", 0.25], ["Te", "2d", "2/3", "1/3", 0.25], ["O", "12i", -0.0021, 0.373, 0.6444]], "relaxed_in": "r²SCAN", "before_relaxation": {"source": "a calculated one from the Alexandria database", "space_group": "P-31c", "cell": {"a": 5.166, "c": 10.203}, "sites": [["Ca", "2b", 0, 0, 0], ["Cr", "2c", "1/3", "2/3", 0.25], ["Te", "2d", "2/3", "1/3", 0.25], ["O", "12i", 0.0016, 0.3728, 0.6438]]}}, "values": {"formation_energy_eV_per_atom": -2.046, "energy_above_hull_meV_per_atom": 17, "cohesive_energy_eV_per_atom": 4.81, "band_gap_eV": 0.88, "gap_is_direct": false, "least_direct_gap_eV": 0.94, "density_g_per_cm3": 4.65, "volume_Å3_per_atom": 12.53, "magnetic_order": "antiferromagnetic", "kind_of_order_is_decided_in_this_method": true, "net_moment_μB_per_formula_unit": 0.0, "formation_energy_with_spin_orbit_eV_per_atom": -2.039, "band_gap_with_spin_orbit_eV": 0.88, "dimensions_of_bonding": 3, "is_polar": false, "nearest_neighbours_Å": {"Cr–O": 1.92, "Te–O": 1.93, "Ca–O": 2.39}, "neighbours": {"Ca": "6 O at 2.39 Å [CaO₆ octahedron, angles 87 to 93°]", "Cr": "6 O at 1.92 Å [CrO₆ octahedron, angles 81 to 96°]", "Te": "6 O at 1.93 Å [TeO₆ octahedron, angles 80 to 96°]", "O": "1 Cr at 1.92 Å, 1 Te at 1.93 Å (Cr–O–Te 99°) and 1 Ca at 2.39 Å"}, "shortest_distances_of_other_pairs_Å": {"Ca–Cr": 3.87}, "lowest_mixture_of_other_formulas": [{"formula": "CaTeO4", "space_group": "Pbcn", "share_of_atoms": 0.444, "formation_energy_eV_per_atom": -1.963, "structure_is_from": "the Materials Project"}, {"formula": "Cr2TeO6", "space_group": "P4_2/mnm", "share_of_atoms": 0.333, "formation_energy_eV_per_atom": -1.886}, {"formula": "CaCrO4", "space_group": "I4_1/amd", "share_of_atoms": 0.222, "formation_energy_eV_per_atom": -2.529, "structure_is_from": "the Materials Project"}], "energy_above_that_mixture_meV_per_atom": 17}, "notes_on_the_results": {"notes": ["Through its 6 O, Ca shares corners with 6 Cr and 6 Te. Through its 6 O, Cr shares edges with 3 Te, and corners with 6 Ca. Through its 6 O, Te shares edges with 3 Cr, and corners with 6 Ca.", "The formation energy is relative to fcc Ca, antiferromagnetic bcc Cr, trigonal Te and O₂ molecules.", "The relaxed crystal is itself among the listed phases, one from Alexandria.", "In its magnetic order, a distortion strains the crystal by up to 1.7% and shifts atoms by up to 0.06 Å, which is averaged out in the structure that is given. Before that averaging, Cr has 6 O (2 at 1.84, 2 at 1.95 and 2 at 1.96 Å).", "Without a U, the gap in r²SCAN of a compound with moments on an open d shell can be several times too narrow."]}, "run_times": {"relaxation_and_ground_state": ["The learned potential PET-OMat, first guess at the structure, which DFT may not use (18 atoms): 12 s on 4 vCPUs (AMD EPYC).", "r²SCAN single point, 4 runs (18 atoms, spin-polarised): from 23 s (48 k-points) to 46 s (150 k-points, light settings) on 4 vCPUs (AMD EPYC), summing to 2.1 min.", "r²SCAN single point, 7 runs (spin-polarised): from 12 s (18 atoms, 192 k-points, light settings) to 37 s (36 atoms, 75 k-points, light settings) on 16 vCPUs (AMD EPYC), summing to 2.4 min.", "r²SCAN relaxation (18 atoms, 256 k-points, spin-polarised, 6 steps): 73 s on 16 vCPUs (AMD EPYC).", "r²SCAN single point (18 atoms, 150 k-points, light settings): 11 s on 4 vCPUs (AMD EPYC).", "r²SCAN single point, 13 runs (spin-polarised): from 10 s (18 atoms, 108 k-points, light settings) to 76 s (36 atoms, 96 k-points, light settings) on 16 vCPUs (AMD EPYC), summing to 7.8 min.", "r²SCAN relaxation, 6 runs (spin-polarised): from 28 s (18 atoms, 108 k-points, 9 steps) to 3.4 min (36 atoms, 112 k-points, 6 steps) on 16 vCPUs, summing to 9.7 min.", "r²SCAN single point with band energies, 3 runs (36 atoms, spin-polarised): from 24 s (36 k-points, bands at 15 k-points) to 97 s (112 k-points, bands at 185 k-points) on 16 vCPUs (AMD EPYC), summing to 3.1 min.", "r²SCAN+SOC single point with band energies (36 atoms, 36 k-points, bands at 15 k-points): 7.2 min on 16 vCPUs (AMD EPYC).", "Together these used 8.6 vCPU-hours."]}}